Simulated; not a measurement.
{"formula": "Ca2Rh3", "space_group": "Immm", "property": "altermagnetism and spin splitting", "method": {"name": "r²SCAN", "program": "dft", "known_error": "Its classing of a given order agreed with a second analysis for all 137 antiferromagnets in our tests, so it is as sure as the calculated order and structure."}, "notes": ["The remaining notes are on the crystal's structure and ground state.", "r²SCAN can give a metal moments that are too large, or that the real one lacks, and can choose the wrong order."], "caution": "The crystal's structure or ground state is in some doubt; see the notes after the results.", "values": {"is_altermagnet": false, "largest_spin_moment_within_a_sphere_μB": 0.55}, "structure": {"cell": {"a": 4.461, "b": 5.089, "c": 8.959}, "sites": [["Ca", "4i", 0, 0, 0.3029], ["Rh", "2b", 0, 0.5, 0.5], ["Rh", "4g", 0, 0.2596, 0]], "relaxed_in": "r²SCAN", "starting_structure": "a calculated one from the Alexandria database"}, "ground_state": {"method": "r²SCAN", "program": "dft", "energy_above_hull_meV_per_atom": 55, "magnetic_order": "antiferromagnetic"}, "notes_on_the_results": {"notes": ["In the calculated order, spins are parallel out to 4.46 Å, and opposed in all of the Rh1–Rh2 pairs at 4.64 Å and in all of the Rh2–Rh2 pairs at 5.01 Å. An element's sites are numbered as they come in the structure. The real crystal's pattern can be another.", "It isn't an altermagnet, since a translation takes one spin's atoms to the other's, which makes the two spins' bands the same at every k-point. None of the orders that were searched is one.", "The remaining notes are on the crystal's structure and ground state.", "The ground state leaves out spin–orbit coupling, which is strong on Rh, and can change or remove the moments, and with them the order and any gap."]}}